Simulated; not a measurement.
{"formula": "Cs2ZnTeS", "space_group": "P2_1/m", "property": "effective masses", "method": {"name": "r²SCAN+rVV10 without spin–orbit coupling or phonons, as the bare bands' conductivity masses, averaged over each edge's carriers at 300 K", "program": "The DFT code and BoltzTraP2 26.3.1", "known_error": "In our tests against HSE06 with spin–orbit coupling, r²SCAN's mean masses were 8% off for the electrons of 12 semiconductors and 13% off for the holes of nine, which were mostly too light."}, "notes": ["A carrier's mass is the harmonic mean over directions.", "The distance to the next band is the least at one k-point, among the states within 0.1 eV of the edge.", "Spin–orbit coupling on its heavy atoms can change the masses markedly.", "Values are capped at 50 mₑ. A heavier mass is only rough, and the interpolation's noise can make it far too light.", "Coordinates of k are in the reciprocal axes of the conventional cell.", "The remaining notes are on the crystal's structure and ground state.", "The gap in r²SCAN+rVV10 is typically 20 to 30% too narrow, by our tests."], "structure": {"cell": {"a": 8.183, "b": 4.447, "c": 11.404, "beta": 108.07}, "sites": [["Cs", "2e", 0.1753, 0.25, 0.3946], ["Cs", "2e", 0.229, 0.25, 0.9606], ["Zn", "2e", 0.5249, 0.25, 0.7426], ["Te", "2e", 0.6593, 0.25, 0.3036], ["S", "2e", 0.8038, 0.25, 0.8221]], "relaxed_in": "r²SCAN+rVV10", "starting_structure": "a calculated one from the Alexandria database"}, "values": {"electron_mass_mₑ": 0.3, "electron_masses_by_direction_mₑ": {"along b": 0.17, "normal to the bc plane": 0.38, "along c": 0.67}, "electron_density_of_states_mass_mₑ": 0.33, "effective_density_of_conduction_states_at_300_K_per_cm3": 4.9e+18, "conduction_bottom_at": "Γ", "distance_to_the_next_conduction_band_eV": 0.22, "hole_mass_mₑ": 0.92, "hole_masses_by_direction_mₑ": {"along b": 0.34, "along c": 3.6, "normal to the bc plane": "over 50"}, "hole_density_of_states_mass_mₑ": 2.5, "effective_density_of_valence_states_at_300_K_per_cm3": 1e+20, "valence_top_at": "zone-boundary point k = (0.5, 0, 0)", "distance_to_the_next_valence_band_eV": 0.02}, "ground_state": {"method": "r²SCAN+rVV10", "program": "dft", "energy_above_hull_meV_per_atom": 78, "magnetic_order": "none"}, "notes_on_the_results": {"notes": ["Holes, whose edge lies at the zone-boundary point k = (0.5, 0, 0): 0.34 mₑ along b, 3.56 along c and 96 normal to the bc plane, with a harmonic mean of 0.92. Their density-of-states mass, with all bands and valleys, is 2.53 mₑ. At the edge's own wavevector, the next band lies 0.19 eV lower. Among the states within 0.1 eV of the edge, that vertical distance falls to about 0.02 eV."]}, "run_times": {"this_property": ["r²SCAN+rVV10 single point with band energies, 6 runs (10 atoms, 30 k-points): from 11 s (bands at 44 k-points) to 31 s (bands at 259 k-points) on 16 vCPUs (Intel Xeon), summing to 2.2 min.", "BoltzTraP2, band interpolation and Boltzmann transport (10 atoms, 4 bands, 675 irreducible k-points): 18 s on 4 vCPUs (Intel Xeon).", "Together these used 36 vCPU-minutes."]}}